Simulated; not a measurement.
{"formula": "Sc12MgAl3", "space_group": "P4/mmm", "property": "Bader charges", "method": {"name": "r²SCAN, with Bader's analysis of the density", "program": "our DFT code", "known_error": "In our tests on over 100 crystals, our DFT code's and VASP's mean charges of an element differed by 0.01 e in the median, and by about 0.3 e at most, in perchlorates, where our DFT code's match a calculation with all the electrons."}, "notes": ["Sites are numbered by element in the order of the structure's list, and are given only where an element's atoms differ by 0.05 e or more.", "A Bader charge is not an oxidation state: in a salt it's usually smaller, and in an alloy it also counts how the atoms share the space.", "Our own script averages the atoms' charges, and gives any maximum of the density on a bond between two like atoms of a non-metal or metalloid to those atoms.", "Electrons between the atoms, as in an electride, count as an atom's unless the density has a maximum there.", "The remaining notes are on the crystal's structure and ground state.", "r²SCAN can give a metal moments that are too large, or that the real one lacks, and can choose the wrong order."], "caution": "The crystal's structure or ground state is in some doubt; see the notes after the results.", "values": {"mean_charges_e": {"Sc": 0.77, "Mg": -1.15, "Al": -2.4}, "charges_of_unlike_sites_e": {"Sc1": 0.68, "Sc2": 0.9, "Sc3": 0.45, "Sc4": 0.74, "Sc5": 0.94}, "mean_basin_volumes_Å3": {"Sc": 17.7, "Mg": 30.5, "Al": 37.2}, "electrons_outside_the_atoms_per_formula_unit": 0.84}, "structure": {"cell": {"a": 4.467, "c": 18.04}, "sites": [["Sc", "1a", 0, 0, 0], ["Sc", "1b", 0, 0, 0.5], ["Sc", "2g", 0, 0, 0.2548], ["Sc", "4i", 0, 0.5, 0.1339], ["Sc", "4i", 0, 0.5, 0.3777], ["Mg", "1c", 0.5, 0.5, 0], ["Al", "1d", 0.5, 0.5, 0.5], ["Al", "2h", 0.5, 0.5, 0.2542]], "relaxed_in": "r²SCAN", "starting_structure": "a calculated one from the Alexandria database"}, "ground_state": {"method": "r²SCAN", "program": "our DFT code", "energy_above_hull_meV_per_atom": 42, "magnetic_order": "ferromagnetic", "kind_of_order_is_decided_in_this_method": false}, "notes_on_the_results": {"notes": ["The density has maxima away from the nuclei, whose 0.84 electrons per formula unit belong to no atom.", "The remaining notes are on the crystal's structure and ground state.", "The magnetic order is undecided, since the lowest states are too close to rank with confidence."]}, "run_times": {"this_property": ["Our DFT code, r²SCAN single point with Bader charges (16 atoms, 676 k-points, spin-polarised): 75 s on 16 vCPUs (AMD EPYC)."]}}